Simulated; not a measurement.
{"formula": "Zr2Ti4C3S3", "space_group": "C2/c", "property": "Bader charges", "method": {"name": "r²SCAN, with Bader's analysis of the density", "program": "our DFT code", "known_error": "In our tests on over 100 crystals, our DFT code's and VASP's mean charges of an element differed by 0.01 e in the median, and by about 0.3 e at most, in perchlorates, where our DFT code's match a calculation with all the electrons."}, "notes": ["A Bader charge is not an oxidation state: in a salt it's usually smaller, and in an alloy it also counts how the atoms share the space.", "Our own script averages the atoms' charges, and gives any maximum of the density on a bond between two like atoms of a non-metal or metalloid to those atoms.", "Electrons between the atoms, as in an electride, count as an atom's unless the density has a maximum there."], "values": {"mean_charges_e": {"Zr": 1.85, "Ti": 1.65, "C": -2.09, "S": -1.33}, "mean_basin_volumes_Å3": {"Zr": 12.0, "Ti": 9.0, "C": 14.1, "S": 20.0}}, "structure": {"cell": {"a": 9.857, "b": 5.688, "c": 12.046, "beta": 105.77}, "sites": [["Zr", "8f", 0.0483, 0.0827, 0.8957], ["Ti", "8f", 0.1158, 0.417, 0.0963], ["Ti", "8f", 0.2178, 0.4171, 0.4036], ["C", "4c", 0.25, 0.25, 0], ["C", "8f", 0.0865, 0.2599, 0.5], ["S", "4e", 0, 0.5661, 0.25], ["S", "8f", 0.1757, 0.0924, 0.2505]], "relaxed_in": "r²SCAN", "starting_structure": "a calculated one from the Open Quantum Materials Database"}, "ground_state": {"method": "r²SCAN", "program": "our DFT code", "energy_above_hull_meV_per_atom": 39, "magnetic_order": "none"}, "run_times": {"this_property": ["Our DFT code, r²SCAN single point with Bader charges (24 atoms, 288 k-points): 32 s on 16 vCPUs (Intel Xeon)."]}}